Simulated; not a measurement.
{"formula": "Ba2WO3F4", "space_group": "Cc", "property": "point defect", "of": {"defect": "interstitial F"}, "method": {"name": "DD-RSH-CAM supercell at one k-point, with the atoms held where r²SCAN left them after a search in PBEsol, and corrected for its size", "program": "VASP 6.6.1, with our DFT code for the band gap and the permittivities, and pydefect 0.10.1 for the correction"}, "notes": ["Charges from +1 to −1 were calculated, in a supercell of 80 atoms whose images lie 11.5 Å apart. There, at one mean-value k-point, away from Γ, VASP relaxed nine defect structures with PBEsol, and then, with r²SCAN, the best at each charge that the defect held. A relaxation stops, often at its first step in the second functional, once it is predicted to gain under 4 meV more in the first or 8 meV in the second, and that gain is counted. One that runs out of steps may have up to 50 meV left. The size correction (after Kumagai and Oba) uses a static permittivity of 10.4 to 19.5 by axis.", "Only its likeliest places were calculated, so a lower one may have been missed. Only the nearest neighbours are listed, so longer bonds may be left out.", "The remaining notes are on the crystal's structure and ground state.", "In a wide-gap oxide of Ti, V, Nb, Ta, Mo or W, the gap in r²SCAN is typically 0 to 15% below the measured edge of absorption, by our tests.", "With spin–orbit coupling a gap in r²SCAN is usually too narrow, so it needn't be nearer the real one than the gap without."], "caution": "Some of these results are doubtful; see the notes after them.", "values": {"host_band_gap_eV": 7.4, "stable_charges": [1, -1], "further_charges_may_be_stable": true, "transition_levels": [{"charges": "+1/-1", "above_valence_band_eV": 3.13, "below_conduction_band_eV": 4.27}]}, "structure": {"cell": {"a": 11.481, "b": 9.438, "c": 7.186, "beta": 126.06}, "sites": [["Ba", "4a", 0, 0.1181, 0], ["Ba", "4a", 0.2076, 0.3246, 0.6716], ["W", "4a", 0.3827, 0.031, 0.5483], ["O", "4a", 0.0583, 0.4077, 0.1783], ["O", "4a", 0.2833, 0.1835, 0.3929], ["O", "4a", 0.3674, 0.0607, 0.7919], ["F", "4a", 0.0022, 0.1507, 0.3785], ["F", "4a", 0.1886, 0.0834, 0.893], ["F", "4a", 0.32, 0.4628, 0.0567], ["F", "4a", 0.4619, 0.1664, 0.1905]], "relaxed_in": "r²SCAN", "starting_structure": "a calculated one from the Materials Project"}, "ground_state": {"method": "r²SCAN", "program": "our DFT code", "energy_above_hull_meV_per_atom": 0, "magnetic_order": "none"}, "notes_on_the_results": {"notes": ["VASP then ran DD-RSH-CAM on three of the defect's structures and on the perfect cell, with the atoms held. Those are the states that were stable in r²SCAN or might become so, and the hybrid hasn't tested any other charge. The valence-band top is the perfect cell's highest level, moved by r²SCAN's step from its k-point to the true top, and the gap of 7.4 eV is DD-RSH-CAM's by our DFT code. These values leave out spin–orbit coupling, which narrows the ground state's gap by 0.11 eV. DD-RSH-CAM's share of exact exchange falls from 100% at short range to 33% at long range, which is the inverse of the crystal's electronic permittivity, and is half way between at 0.3 Å. Where a band edge is made of d levels whose shell isn't full, DD-RSH-CAM's gap can be far too wide: by 1 to 3 eV in the monoxides from MnO to NiO (Liu et al., 2020, J. Phys.: Condens. Matter 32, 015502). In our tests it is 0.7 eV too wide in TiO₂, whose shell is empty, and in LiCoO₂, whose cobalt has no moment, it is 6.5 eV where HSE06 gives 4.2.", "As the Fermi level rises through the gap, the defect's charge goes from +1 to −1. (+1/−1) lies 3.13 eV above the valence-band top and 4.27 eV below the conduction-band bottom. It takes more than one electron at once, but there the charge 0 lies 0.01 eV higher, so near that a negative U isn't shown.", "Counting from the valence-band top, the study from r²SCAN's energies, in HSE06's gap of 5.3 eV, has (+1/0) at 1.65 eV; (0/−1) at 1.78 eV. That puts (+1/0) 3.64 eV and (0/−1) 3.51 eV below HSE06's conduction-band bottom.", "At a charge of −1, it has 4 F at 2.46 to 2.92 Å, 3 Ba at 2.59 to 2.87 Å and 2 O at 2.59 to 2.67 Å. At a charge of +1, it has 1 O at 1.46 Å.", "At a charge of +1, DD-RSH-CAM leaves a force of 3.4 eV/Å, net of any in the perfect cell, on an atom, so that state might gain up to some tenths of an eV by relaxing."], "on_the_method": {"known_error": "This sort of defect wasn't checked systematically, but donors' levels deeper than 0.1 eV were 0.4 eV from measured ones on average, and anion vacancies' 0.2 eV."}}, "run_times": {"this_property": ["Our DFT code, r²SCAN DFPT permittivity and Born charges with their ground state (20 atoms, 32 k-points, further k-points of its own for the field's response): 19 s on 16 vCPUs (AMD EPYC).", "Our DFT code, RPA@r²SCAN dielectric matrix at one q-point with its ground state (20 atoms, 2 k-points, 1,313 empty bands, 150 eV screening cutoff): 19 s on 16 vCPUs (AMD EPYC).", "Our DFT code, DD-RSH-CAM single point (20 atoms, 18 k-points): 35 s on 16 vCPUs (Intel Xeon 6975P-C).", "Our DFT code, DD-RSH-CAM's screened stand-in single point with band energies (20 atoms, 18 k-points, bands at 2 k-points): 3.1 min on 16 vCPUs (Intel Xeon).", "Our DFT code, r²SCAN single point (20 atoms, 32 k-points): 19 s on 4 vCPUs (Intel Xeon).", "Our DFT code, HSE06 single point with band energies (20 atoms, 18 k-points, bands at 2 k-points): 53 s on 16 vCPUs (AMD EPYC).", "Our DFT code, r²SCAN single point with band energies (20 atoms, 60 k-points, bands at 4 k-points): 28 s on 4 vCPUs (Intel Xeon).", "Our DFT code, r²SCAN DFPT Γ-point phonons, permittivity and Born charges with their ground state (20 atoms, 32 k-points, further k-points of its own for the field's response): 57 s on 16 vCPUs (AMD EPYC).", "pydefect, finite-size charge corrections, 11 runs: 1 to 3 s each on 4 vCPUs, summing to 21 s.", "Its runs, timed or not, include those on the perfect crystal, and the semilocal search for the defect's structures."]}}